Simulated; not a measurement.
{"material": "Au(001) on MoSi-ended Mo₅Si₃(110) (W₅Si₃ structure)", "family": "metal films on silicides and a germanide", "design": {"metal": "Au(001)", "substrate": "Mo5Si3(110):MoSi"}, "interface": "Au(001) on MoSi-ended Mo₅Si₃(110) (W₅Si₃ structure)", "metal_structure": "fcc", "model": "A clean film on a clean face, at 0 K. It is strained to a common cell with at least six of its atoms to a layer, and never to a smaller one or a multiple of that, even where the two lattices match, so it usually meets the face at many different sites. The work of adhesion is the work to part them, or twice the metal's surface energy if that is less. The contact angle follows from it by the Young–Dupré equation.", "method": "r²SCAN+rVV10 with PAW at 450 eV, in the DFT code. The learned potential PET-MAD searched for the face's reconstruction and the film's placing, and DFT relaxed the lowest that it found, with the ceramic's lower half held and the film's outer layers rigid. There is no dipole correction. Each material's crystal and surface energy, and an insulator's band edges, were calculated once beforehand, and aren't among this design's timed runs.", "check_against_measurements": {"summary": "No measurement of wetting was found for these crystals, so the values are unchecked. On insulating oxides and halides, the same method's changes were 0.73 J/m² off, against 0.84 for predicting none.", "properties": {}}, "known_limit": "The work to part is the strained film's, while the metal's surface energy is the unstrained one. The contact angle, the cap on the work of adhesion and any interface energy therefore mix the two, and may be biased where the strain changes the film's area by over 5%, as it does in this cell. The size of that bias wasn't calculated.", "warnings": ["This face's ending names its highest atoms, or an ionic crystal's highest cation, which needn't make up its whole outer plane."], "caution": "Some of these results are doubtful; see the notes after them.", "work_of_adhesion_J_per_m2": 2.79, "work_to_part_J_per_m2": 3.3, "work_to_part_before_sides_relax_J_per_m2": 3.78, "work_to_part_by_PET_MAD_J_per_m2": 2.69, "given_back_as_sides_relax_J_per_m2": {"film": 0.38, "ceramic": 0.09}, "contact_angle_degrees": 0, "metal_surface_energy_J_per_m2": 1.39, "ceramic_surface_energy_mean_of_both_faces_J_per_m2": 2.82, "first_layer_above_highest_ceramic_atom_angstrom": 1.76, "first_layer_to_nearest_ceramic_atom": {"Au–Mo": {"least_angstrom": 2.6, "mean_angstrom": 2.75, "film_atoms": 15, "film_atoms_near_the_least": 14, "near_means_within_angstrom": 0.35}, "Au–Si": {"least_angstrom": 2.36, "mean_angstrom": 3.15, "film_atoms": 15, "film_atoms_near_the_least": 5, "near_means_within_angstrom": 0.35}}, "in_the_top_angstrom_of_a_cell_of_the_bare_face": "1 Si and 2 Mo", "area_angstrom2": 133.0, "film_principal_strains": [0.0653, -0.0101], "angle_as_laid_between_film_shortest_in_plane_bond_and_face_shortest_repeat_degrees": 17.2, "k_mesh": [3, 2, 1], "crystals": ["Mo₅Si₃ is indexed in I4/mcm, with a = 9.626 Å, c = 4.884 Å, as DFT relaxed it. It started from the Crystallography Open Database's entry 1537674, which PET-MAD relaxed first."], "structure_relaxed_by_PET_MAD": {"cell_angstrom": [[3.298, -9.194, 0.0], [14.463, 0.0, 0.0], [0.0, 0.0, 31.731]], "elements": ["Mo", "Mo", "Mo", "Mo", "Mo", "Mo", "Mo", "Mo", "Si", "Si", "Si", "Si", "Mo", "Mo", "Mo", "Mo", "Mo", "Mo", "Mo", "Mo", "Mo", "Mo", "Mo", "Mo", "Mo", "Mo", "Mo", "Mo", "Si", "Si", "Si", "Si", "Si", "Si", "Si", "Si", "Mo", "Mo", "Mo", "Mo", "Mo", "Mo", "Mo", "Mo", "Si", "Si", "Si", "Si", "Mo", "Mo", "Mo", "Mo", "Mo", "Mo", "Mo", "Mo", "Si", "Si", "Si", "Si", "Si", "Si", "Si", "Si", "Mo", "Mo", "Mo", "Mo", "Mo", "Mo", "Mo", "Mo", "Si", "Si", "Si", "Si", "Mo", "Mo", "Mo", "Mo", "Mo", "Mo", "Mo", "Mo", "Mo", "Mo", "Mo", "Mo", "Mo", "Mo", "Mo", "Mo", "Si", "Si", "Si", "Si", "Si", "Si", "Si", "Si", "Mo", "Mo", "Mo", "Mo", "Mo", "Mo", "Mo", "Mo", "Si", "Si", "Si", "Si", "Mo", "Mo", "Mo", "Mo", "Mo", "Mo", "Mo", "Mo", "Si", "Si", "Si", "Si", "Si", "Si", "Si", "Si", "Au", "Au", "Au", "Au", "Au", "Au", "Au", "Au", "Au", "Au", "Au", "Au", "Au", "Au", "Au", "Au", "Au", "Au", "Au", "Au", "Au", "Au", "Au", "Au", "Au", "Au", "Au", "Au", "Au", "Au", "Au", "Au", "Au", "Au", "Au", "Au", "Au", "Au", "Au", "Au", "Au", "Au", "Au", "Au", "Au", "Au", "Au", "Au", "Au", "Au", "Au", "Au", "Au", "Au", "Au", "Au", "Au", "Au", "Au", "Au"], "positions_angstrom": [[13.172, -3.096, 17.868], [5.974, -3.13, 17.971], [15.079, -7.537, 18.004], [7.934, -7.646, 17.935], [10.628, -3.923, 17.973], [3.528, -3.985, 17.973], [12.605, -8.43, 17.914], [5.409, -8.51, 17.977], [11.283, -1.126, 18.014], [4.039, -1.192, 18.107], [12.84, -5.703, 18.158], [5.744, -5.866, 18.022], [9.025, -1.91, 17.047], [1.827, -1.897, 17.025], [10.668, -6.535, 17.079], [3.459, -6.562, 17.074], [13.5, -0.344, 17.043], [6.269, -0.397, 17.06], [15.084, -4.926, 17.08], [7.902, -4.907, 17.086], [11.642, -2.289, 15.668], [4.424, -2.307, 15.703], [13.322, -6.869, 15.708], [6.116, -6.893, 15.652], [10.861, 0.012, 15.675], [3.659, -0.01, 15.669], [12.47, -4.607, 15.675], [5.254, -4.626, 15.686], [14.25, -2.649, 15.658], [7.016, -2.678, 15.701], [15.904, -7.248, 15.676], [8.688, -7.248, 15.631], [9.899, -4.223, 15.644], [2.667, -4.239, 15.664], [11.555, -8.81, 15.676], [4.352, -8.812, 15.694], [13.522, -0.335, 14.345], [6.293, -0.356, 14.331], [15.16, -4.928, 14.327], [7.925, -4.926, 14.323], [8.992, -1.949, 14.336], [1.773, -1.949, 14.331], [10.654, -6.558, 14.315], [3.421, -6.567, 14.334], [11.258, -1.144, 13.372], [4.036, -1.166, 13.376], [12.911, -5.752, 13.378], [5.673, -5.746, 13.37], [10.807, -3.9, 13.265], [3.579, -3.906, 13.275], [12.466, -8.497, 13.283], [5.234, -8.507, 13.279], [13.35, -2.991, 13.278], [6.123, -2.993, 13.286], [15.008, -7.584, 13.279], [7.781, -7.596, 13.263], [0.408, -1.146, 12.262], [7.642, -1.147, 12.26], [2.059, -5.744, 12.265], [9.289, -5.744, 12.26], [1.236, -3.444, 12.261], [8.466, -3.443, 12.261], [2.884, -8.041, 12.264], [10.117, -8.044, 12.26], [12.536, -0.691, 11.251], [5.305, -0.691, 11.251], [14.185, -5.288, 11.251], [6.954, -5.288, 11.251], [9.983, -1.607, 11.251], [2.751, -1.607, 11.251], [11.632, -6.204, 11.251], [4.4, -6.204, 11.251], [12.084, -3.448, 11.127], [4.852, -3.448, 11.127], [13.733, -8.044, 11.127], [6.502, -8.044, 11.127], [9.814, -4.262, 10.202], [2.582, -4.262, 10.202], [11.463, -8.859, 10.202], [4.232, -8.859, 10.202], [14.354, -2.633, 10.202], [7.122, -2.633, 10.202], [16.003, -7.23, 10.202], [8.772, -7.23, 10.202], [14.14, -9.18, 8.844], [6.909, -9.18, 8.844], [12.491, -4.583, 8.844], [5.26, -4.583, 8.844], [11.677, -2.312, 8.844], [4.446, -2.312, 8.844], [13.326, -6.909, 8.844], [6.095, -6.909, 8.844], [13.402, -0.381, 8.858], [6.171, -0.381, 8.858], [15.051, -4.978, 8.858], [7.82, -4.978, 8.858], [9.117, -1.918, 8.858], [1.886, -1.918, 8.858], [10.766, -6.515, 8.858], [3.535, -6.515, 8.858], [14.308, -2.65, 7.512], [7.077, -2.65, 7.512], [15.957, -7.247, 7.512], [8.726, -7.247, 7.512], [9.86, -4.245, 7.512], [2.629, -4.245, 7.512], [11.509, -8.842, 7.512], [4.278, -8.842, 7.512], [12.085, -3.448, 6.442], [4.853, -3.448, 6.442], [13.734, -8.044, 6.442], [6.502, -8.044, 6.442], [9.996, -1.603, 6.526], [2.764, -1.603, 6.526], [11.645, -6.2, 6.526], [4.413, -6.2, 6.526], [12.524, -0.696, 6.526], [5.292, -0.696, 6.526], [14.173, -5.293, 6.526], [6.941, -5.293, 6.526], [1.237, -3.448, 5.5], [8.468, -3.448, 5.5], [2.886, -8.044, 5.5], [10.118, -8.044, 5.5], [0.412, -1.149, 5.5], [7.644, -1.149, 5.5], [2.061, -5.746, 5.5], [9.293, -5.746, 5.5], [5.335, -5.042, 20.199], [3.542, -2.835, 20.448], [1.726, -0.602, 20.357], [3.091, -8.048, 19.478], [9.19, -5.725, 19.602], [8.181, -3.181, 19.534], [5.812, -1.235, 20.014], [7.006, -7.699, 20.392], [13.425, -6.949, 20.189], [12.072, -4.159, 20.239], [9.863, -1.028, 19.995], [10.448, -8.135, 19.486], [1.907, -5.635, 19.584], [15.383, -3.103, 19.391], [16.276, -10.472, 19.86], [4.98, -7.405, 22.154], [3.235, -5.111, 22.141], [1.383, -2.693, 22.228], [-0.411, -0.212, 22.18], [9.292, -8.105, 22.084], [7.448, -5.576, 22.135], [5.696, -3.17, 22.226], [3.776, -0.72, 22.285], [13.332, -8.738, 22.272], [11.425, -6.27, 22.106], [9.668, -3.853, 21.945], [7.86, -1.356, 21.998], [15.67, -7.108, 21.948], [13.928, -4.737, 22.117], [11.809, -2.071, 22.204], [5.369, -5.386, 24.181], [3.525, -2.934, 24.181], [1.682, -0.482, 24.181], [3.136, -7.224, 24.181], [9.446, -5.998, 24.181], [7.602, -3.547, 24.181], [5.758, -1.095, 24.181], [7.213, -7.837, 24.181], [13.522, -6.611, 24.181], [11.679, -4.16, 24.181], [9.835, -1.708, 24.181], [11.289, -8.45, 24.181], [1.292, -4.773, 24.181], [13.912, -2.321, 24.181], [15.366, -9.063, 24.181], [5.174, -7.531, 26.231], [3.331, -5.079, 26.231], [1.487, -2.628, 26.231], [-0.357, -0.176, 26.231], [9.251, -8.144, 26.231], [7.407, -5.692, 26.231], [5.564, -3.24, 26.231], [3.72, -0.789, 26.231], [13.328, -8.757, 26.231], [11.484, -6.305, 26.231], [9.64, -3.853, 26.231], [7.797, -1.402, 26.231], [15.561, -6.918, 26.231], [13.717, -4.466, 26.231], [11.873, -2.015, 26.231]]}, "structure_relaxed_by_DFT": {"cell_angstrom": [[3.298, -9.194, 0.0], [14.463, 0.0, 0.0], [0.0, 0.0, 31.731]], "elements": ["Mo", "Mo", "Mo", "Mo", "Mo", "Mo", "Mo", "Mo", "Si", "Si", "Si", "Si", "Mo", "Mo", "Mo", "Mo", "Mo", "Mo", "Mo", "Mo", "Mo", "Mo", "Mo", "Mo", "Mo", "Mo", "Mo", "Mo", "Si", "Si", "Si", "Si", "Si", "Si", "Si", "Si", "Mo", "Mo", "Mo", "Mo", "Mo", "Mo", "Mo", "Mo", "Si", "Si", "Si", "Si", "Mo", "Mo", "Mo", "Mo", "Mo", "Mo", "Mo", "Mo", "Si", "Si", "Si", "Si", "Si", "Si", "Si", "Si", "Mo", "Mo", "Mo", "Mo", "Mo", "Mo", "Mo", "Mo", "Si", "Si", "Si", "Si", "Mo", "Mo", "Mo", "Mo", "Mo", "Mo", "Mo", "Mo", "Mo", "Mo", "Mo", "Mo", "Mo", "Mo", "Mo", "Mo", "Si", "Si", "Si", "Si", "Si", "Si", "Si", "Si", "Mo", "Mo", "Mo", "Mo", "Mo", "Mo", "Mo", "Mo", "Si", "Si", "Si", "Si", "Mo", "Mo", "Mo", "Mo", "Mo", "Mo", "Mo", "Mo", "Si", "Si", "Si", "Si", "Si", "Si", "Si", "Si", "Au", "Au", "Au", "Au", "Au", "Au", "Au", "Au", "Au", "Au", "Au", "Au", "Au", "Au", "Au", "Au", "Au", "Au", "Au", "Au", "Au", "Au", "Au", "Au", "Au", "Au", "Au", "Au", "Au", "Au", "Au", "Au", "Au", "Au", "Au", "Au", "Au", "Au", "Au", "Au", "Au", "Au", "Au", "Au", "Au", "Au", "Au", "Au", "Au", "Au", "Au", "Au", "Au", "Au", "Au", "Au", "Au", "Au", "Au", "Au"], "positions_angstrom": [[13.14, -3.167, 17.847], [5.973, -3.136, 17.935], [15.057, -7.551, 17.955], [7.942, -7.627, 17.904], [10.628, -3.944, 17.927], [3.55, -4.021, 17.92], [12.628, -8.446, 17.911], [5.449, -8.471, 17.939], [11.32, -1.124, 17.996], [4.048, -1.19, 18.105], [12.827, -5.73, 18.076], [5.764, -5.853, 17.951], [9.03, -1.905, 16.986], [1.843, -1.893, 16.971], [10.653, -6.573, 17.032], [3.449, -6.574, 17.041], [13.523, -0.363, 16.977], [6.266, -0.39, 17.0], [15.09, -4.91, 17.039], [7.942, -4.901, 17.062], [11.657, -2.297, 15.64], [4.433, -2.312, 15.68], [13.325, -6.88, 15.655], [6.125, -6.902, 15.61], [10.861, -0.004, 15.645], [3.662, -0.019, 15.642], [12.474, -4.62, 15.629], [5.263, -4.633, 15.636], [14.251, -2.668, 15.663], [7.012, -2.698, 15.687], [15.9, -7.261, 15.646], [8.68, -7.248, 15.596], [9.913, -4.233, 15.606], [2.674, -4.244, 15.628], [11.569, -8.802, 15.67], [4.371, -8.801, 15.678], [13.536, -0.338, 14.327], [6.298, -0.35, 14.315], [15.156, -4.936, 14.306], [7.93, -4.937, 14.301], [8.989, -1.954, 14.324], [1.771, -1.95, 14.321], [10.661, -6.556, 14.291], [3.426, -6.565, 14.312], [11.26, -1.146, 13.372], [4.04, -1.17, 13.378], [12.912, -5.754, 13.364], [5.678, -5.747, 13.359], [10.792, -3.898, 13.239], [3.568, -3.906, 13.258], [12.455, -8.516, 13.279], [5.222, -8.518, 13.272], [13.362, -2.98, 13.28], [6.138, -2.981, 13.282], [15.022, -7.589, 13.259], [7.793, -7.599, 13.238], [0.412, -1.15, 12.249], [7.645, -1.15, 12.248], [2.062, -5.746, 12.255], [9.291, -5.747, 12.248], [1.234, -3.448, 12.253], [8.464, -3.448, 12.25], [2.89, -8.044, 12.252], [10.123, -8.046, 12.248], [12.536, -0.691, 11.251], [5.305, -0.691, 11.251], [14.185, -5.288, 11.251], [6.954, -5.288, 11.251], [9.983, -1.607, 11.251], [2.751, -1.607, 11.251], [11.632, -6.204, 11.251], [4.4, -6.204, 11.251], [12.084, -3.448, 11.127], [4.852, -3.448, 11.127], [13.733, -8.044, 11.127], [6.502, -8.044, 11.127], [9.814, -4.262, 10.202], [2.582, -4.262, 10.202], [11.463, -8.859, 10.202], [4.232, -8.859, 10.202], [14.354, -2.633, 10.202], [7.122, -2.633, 10.202], [16.003, -7.23, 10.202], [8.772, -7.23, 10.202], [14.14, -9.18, 8.844], [6.909, -9.18, 8.844], [12.491, -4.583, 8.844], [5.26, -4.583, 8.844], [11.677, -2.312, 8.844], [4.446, -2.312, 8.844], [13.326, -6.909, 8.844], [6.095, -6.909, 8.844], [13.402, -0.381, 8.858], [6.171, -0.381, 8.858], [15.051, -4.978, 8.858], [7.82, -4.978, 8.858], [9.117, -1.918, 8.858], [1.886, -1.918, 8.858], [10.766, -6.515, 8.858], [3.535, -6.515, 8.858], [14.308, -2.65, 7.512], [7.077, -2.65, 7.512], [15.957, -7.247, 7.512], [8.726, -7.247, 7.512], [9.86, -4.245, 7.512], [2.629, -4.245, 7.512], [11.509, -8.842, 7.512], [4.278, -8.842, 7.512], [12.085, -3.448, 6.442], [4.853, -3.448, 6.442], [13.734, -8.044, 6.442], [6.502, -8.044, 6.442], [9.996, -1.603, 6.526], [2.764, -1.603, 6.526], [11.645, -6.2, 6.526], [4.413, -6.2, 6.526], [12.524, -0.696, 6.526], [5.292, -0.696, 6.526], [14.173, -5.293, 6.526], [6.941, -5.293, 6.526], [1.237, -3.448, 5.5], [8.468, -3.448, 5.5], [2.886, -8.044, 5.5], [10.118, -8.044, 5.5], [0.412, -1.149, 5.5], [7.644, -1.149, 5.5], [2.061, -5.746, 5.5], [9.293, -5.746, 5.5], [5.308, -5.097, 20.137], [3.596, -2.742, 20.279], [1.68, -0.616, 20.265], [3.082, -8.041, 19.442], [9.17, -5.69, 19.622], [8.168, -3.141, 19.516], [5.916, -1.215, 19.945], [6.994, -7.748, 20.32], [13.435, -6.911, 20.13], [11.973, -4.135, 20.212], [9.943, -1.103, 19.962], [10.48, -8.071, 19.482], [1.889, -5.654, 19.537], [15.396, -3.14, 19.346], [16.426, -10.535, 19.786], [4.922, -7.354, 21.974], [3.218, -5.031, 22.0], [1.42, -2.683, 22.103], [-0.421, -0.155, 22.078], [9.256, -8.147, 21.993], [7.44, -5.591, 22.006], [5.682, -3.181, 22.087], [3.749, -0.73, 22.17], [13.314, -8.717, 22.142], [11.379, -6.301, 21.962], [9.649, -3.849, 21.906], [7.882, -1.388, 21.91], [15.647, -7.048, 21.892], [13.911, -4.677, 21.982], [11.808, -2.025, 22.076], [5.358, -5.382, 23.992], [3.514, -2.931, 23.992], [1.67, -0.479, 23.992], [3.125, -7.221, 23.992], [9.434, -5.995, 23.992], [7.591, -3.544, 23.992], [5.747, -1.092, 23.992], [7.201, -7.834, 23.992], [13.511, -6.608, 23.992], [11.667, -4.157, 23.992], [9.824, -1.705, 23.992], [11.278, -8.447, 23.992], [1.281, -4.77, 23.992], [13.9, -2.318, 23.992], [15.355, -9.06, 23.992], [5.163, -7.528, 26.042], [3.319, -5.076, 26.042], [1.476, -2.624, 26.042], [-0.368, -0.173, 26.042], [9.24, -8.141, 26.042], [7.396, -5.689, 26.042], [5.552, -3.237, 26.042], [3.709, -0.786, 26.042], [13.316, -8.754, 26.042], [11.473, -6.302, 26.042], [9.629, -3.85, 26.042], [7.785, -1.399, 26.042], [15.549, -6.915, 26.042], [13.706, -4.463, 26.042], [11.862, -2.012, 26.042]]}, "work_of_adhesion_is_capped": "The calculated work to part is larger than the metal's own work of cohesion, so the work of adhesion is the latter. The work to part is the interface's, and a margin of under about 0.1 J/m² doesn't settle which would break first.", "notes_on_the_results": {"warnings": ["The first layer's atoms have moved sideways against one another by 0.8 Å in rms, so that layer has turned or rearranged under the rest of the film, and the results are for that structure. In PET-MAD this placing takes 2.69 J/m² to part, against a median of 2.65 for all 16."]}, "run_times": ["search of a film's placings with PET-MAD (188 atoms): 241 s on 16 vCPUs (AMD EPYC).", "r²SCAN+rVV10 relaxation of a slab, 6 runs (60 to 188 atoms): 70 to 1,810 s each on 16 vCPUs (AMD EPYC)."]}